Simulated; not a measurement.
{"material": "amorphous Ge₂₆Se₅₆S₁₈", "family": "selector and phase-change alloys", "design": {"base": "Se", "second": "S", "second_percent": 18, "third": "Ge", "third_percent": 26, "fourth": null, "fourth_percent": 0}, "nominal_atomic_percent": {"Ge": 26.0, "S": 18.0, "Se": 56.0}, "method": "One cell of this glass, which learned potentials quenched from the melt and DFT then relaxed. One cell's values scatter about the glass's. The melts were cooled under a load, which was chosen to bring six trial glasses near their measured densities. So fast a quench leaves more disorder than a real glass has, and the composition may really crystallise or unmix. VASP then calculated the cells in r²SCAN+rVV10 at one k-point, without spin. A cell counts as relaxed if no force is over 0.15 eV/Å. A learned potential proposes how the ions follow a strain or a field, and directions in which it slides are pinned. That can leave one cell's modulus a fifth too high. The moduli are Voigt's averages, an upper bound. Neighbours are counted within 0.4 Å of the sum of their covalent radii but not across four-membered rings, and their means are over the atoms. The mean bond length averages each kind of bond's median. The formation energy is from the elements' crystals and molecules, whose runs had their own cutoff and k-meshes, with no correction. The electrons' responses are plain r²SCAN's. The spectrum is of independent electrons on a finer mesh, with the empty bands raised by HSE06's shift. Tauc's line is fitted where α is 100,000 to 400,000 per cm. The index is at 1550 nm, from that spectrum alone. The index leaves out the defects' absorption, below the Tauc gap or under 0.25 eV in r²SCAN. A nearly gapless cell's index can be a fifth from the others'.", "check_against_measurements": {"summary": "Against measurements on chalcogenide films and glasses, this method's mean error, and its root-mean-square error in a change, were: density 3% low and 4% (32 cases, and 1 with no value); Young's modulus 14% low and 20% (32 cases); index 7% high and 11% (18 cases); dielectric constant κ 4% high and 24% (8 cases, and 2 with no value); Tauc gap 22% low and 29% (27 cases). Over amorphous materials of all sorts, they were 1% high and 2% for 50 bond lengths, and 1% high and 13% for 53 coordination numbers. Between like materials the Tauc gap did no better than predicting no change. There were too few cases to judge dielectric constant κ. No formation energy or thermal conductivity was compared.", "properties": {"density": {"bar": "met", "least_change_taken_as_resolved": "10%"}, "Young's modulus": {"bar": "missed, with an error in a change of 20%, against a bar of 13% and 44% for predicting no change", "least_change_taken_as_resolved": "22%"}, "refractive index": {"bar": "missed, with an error in a change of 11%, against a bar of 3.5% and 22% for predicting no change", "least_change_taken_as_resolved": "13%"}, "mean bond length": {"bar": "missed, with an error in a change of 2.7% among films, against a bar of 2% and 22% for predicting no change", "least_change_taken_as_resolved": "4%"}, "mean coordination number": {"bar": "missed, with an error in a change of 13% (15% among films), against a bar of 10% and 69% for predicting no change", "least_change_taken_as_resolved": "17%"}}, "failed": {"Tauc gap, between like materials": "an error in a change of 29%, against a bar of 9% and 24% for predicting no change"}}, "atoms_in_the_cell": {"Ge": 26, "S": 18, "Se": 56}, "density_g_per_cm3": 3.738, "youngs_modulus_gpa": 12.869, "mean_coordination": 2.52, "mean_bond_length_angstrom": 2.336, "formation_energy_ev_per_atom": -0.168, "bulk_modulus_gpa": 9.037, "shear_modulus_gpa": 5.096, "failures": [], "structure_from_the_learned_potential": {"cubic_cell_side_angstrom": 14.542, "positions_angstrom": {"Ge": [[1.343, 6.693, 4.209], [1.492, 12.385, 6.328], [8.358, 3.361, 2.952], [13.729, 0.105, 5.676], [12.298, 7.064, 12.059], [6.164, 7.059, 13.915], [0.91, 6.369, 13.339], [8.814, 10.881, 3.594], [12.618, 9.783, 9.88], [14.231, 9.644, 13.123], [13.608, 12.907, 8.897], [7.224, 1.557, 8.965], [7.693, 9.674, 1.101], [1.563, 9.689, 4.253], [6.174, 2.957, 5.776], [7.759, 0.082, 4.305], [2.515, 13.433, 13.498], [7.58, 8.082, 7.686], [10.618, 9.727, 6.85], [4.808, 5.35, 7.903], [11.051, 1.838, 4.664], [3.97, 5.252, 0.329], [5.928, 11.939, 13.482], [12.509, 4.397, 14.211], [5.623, 7.297, 10.324], [12.562, 1.452, 10.217]], "S": [[4.26, 3.481, 6.825], [7.674, 8.028, 9.911], [5.704, 5.105, 9.933], [5.677, 10.549, 0.664], [14.299, 6.256, 11.441], [0.052, 9.702, 10.9], [12.536, 13.244, 6.98], [14.386, 0.217, 9.831], [5.82, 0.846, 5.184], [2.709, 5.088, 13.01], [4.994, 8.029, 12.292], [2.193, 2.132, 0.175], [14.2, 5.623, 0.492], [1.362, 0.062, 6.103], [5.388, 1.961, 10.189], [11.234, 8.114, 10.392], [2.866, 6.311, 8.483], [3.485, 10.763, 3.847]], "Se": [[9.078, 1.798, 10.462], [0.265, 13.193, 12.781], [4.62, 7.39, 1.135], [12.153, 1.38, 2.601], [13.083, 6.313, 7.71], [13.16, 13.945, 3.439], [7.281, 10.361, 7.066], [7.147, 13.799, 8.225], [12.914, 9.68, 7.509], [4.827, 14.416, 10.742], [11.843, 12.0, 10.255], [7.028, 12.391, 4.147], [3.698, 11.525, 5.922], [3.483, 5.754, 3.833], [6.092, 4.67, 13.882], [1.125, 11.726, 8.586], [11.805, 4.756, 8.863], [7.9, 3.176, 7.382], [1.696, 8.564, 13.748], [6.419, 4.34, 3.848], [9.689, 7.531, 6.747], [12.856, 2.225, 6.156], [8.326, 7.986, 14.103], [3.815, 8.228, 9.033], [3.79, 11.772, 12.384], [9.907, 3.876, 4.68], [11.776, 1.276, 12.479], [12.272, 8.573, 13.856], [14.482, 4.836, 4.584], [1.203, 0.599, 1.399], [7.539, 8.898, 3.345], [10.657, 0.859, 8.933], [11.347, 4.394, 1.752], [2.784, 1.177, 12.736], [1.806, 8.148, 6.022], [9.446, 11.23, 1.315], [4.847, 13.491, 8.581], [0.669, 8.305, 2.587], [14.541, 11.369, 4.789], [12.679, 6.051, 5.424], [2.812, 13.416, 1.312], [6.099, 6.716, 6.435], [9.073, 4.555, 1.036], [13.55, 2.348, 13.556], [3.06, 4.103, 2.218], [9.737, 0.065, 5.602], [7.706, 11.277, 12.056], [6.192, 14.215, 14.178], [10.894, 10.749, 4.707], [8.382, 13.514, 11.5], [13.626, 3.449, 9.621], [8.491, 14.346, 13.665], [10.955, 5.208, 12.581], [13.985, 11.676, 14.33], [8.17, 1.126, 2.23], [9.209, 11.039, 8.264]]}}, "structure_relaxed_by_dft": {"cubic_cell_side_angstrom": 14.517, "positions_angstrom": {"Ge": [[1.291, 6.658, 4.096], [1.475, 12.37, 6.334], [8.358, 3.42, 2.903], [13.668, 0.135, 5.697], [12.363, 6.966, 12.013], [6.226, 7.015, 13.962], [1.009, 6.256, 13.27], [8.746, 10.936, 3.664], [12.63, 9.731, 9.893], [14.299, 9.526, 13.119], [13.585, 12.872, 8.918], [7.187, 1.564, 8.892], [7.629, 9.695, 1.153], [1.554, 9.67, 4.219], [6.187, 3.069, 5.731], [7.711, 0.163, 4.264], [2.457, 13.413, 13.446], [7.578, 8.139, 7.682], [10.618, 9.755, 6.887], [4.799, 5.431, 7.901], [11.028, 1.893, 4.625], [4.046, 5.154, 0.368], [5.842, 11.885, 13.475], [12.549, 4.305, 14.157], [5.639, 7.325, 10.353], [12.46, 1.406, 10.205]], "S": [[4.263, 3.573, 6.792], [7.677, 8.096, 9.908], [5.755, 5.14, 9.913], [5.578, 10.467, 0.68], [14.363, 6.156, 11.367], [0.113, 9.628, 10.89], [12.481, 13.239, 7.014], [14.323, 0.18, 9.931], [5.777, 0.967, 5.124], [2.856, 5.032, 12.956], [5.07, 8.043, 12.347], [2.1, 2.158, 0.081], [14.266, 5.515, 0.455], [1.341, 0.08, 6.12], [5.345, 1.989, 10.113], [11.243, 8.062, 10.411], [2.867, 6.38, 8.563], [3.466, 10.803, 3.852]], "Se": [[9.03, 1.74, 10.406], [0.187, 13.088, 12.813], [4.679, 7.28, 1.239], [12.158, 1.414, 2.585], [13.176, 6.291, 7.693], [13.069, 13.912, 3.485], [7.299, 10.43, 7.094], [7.049, 13.812, 8.106], [12.924, 9.692, 7.522], [4.724, 14.415, 10.6], [11.828, 11.931, 10.284], [6.951, 12.453, 4.154], [3.666, 11.44, 5.957], [3.425, 5.661, 3.796], [6.192, 4.625, 13.854], [1.142, 11.7, 8.596], [11.896, 4.823, 8.939], [7.898, 3.234, 7.362], [1.803, 8.445, 13.682], [6.449, 4.472, 3.805], [9.693, 7.557, 6.767], [12.803, 2.262, 6.167], [8.365, 7.99, 14.197], [3.827, 8.297, 9.088], [3.722, 11.742, 12.341], [9.894, 3.949, 4.637], [11.626, 1.271, 12.452], [12.336, 8.456, 13.837], [14.383, 4.819, 4.462], [1.178, 0.631, 1.382], [7.482, 8.94, 3.412], [10.601, 0.741, 8.884], [11.379, 4.409, 1.717], [2.698, 1.16, 12.647], [1.829, 8.075, 5.941], [9.356, 11.288, 1.368], [4.714, 13.603, 8.41], [0.622, 8.333, 2.523], [14.496, 11.338, 4.816], [12.626, 6.02, 5.432], [2.81, 13.451, 1.282], [6.037, 6.83, 6.432], [9.113, 4.523, 0.935], [13.486, 2.2, 13.524], [3.064, 3.97, 2.198], [9.692, 0.128, 5.551], [7.615, 11.181, 12.079], [6.153, 14.134, 14.197], [10.847, 10.778, 4.735], [8.294, 13.409, 11.478], [13.629, 3.334, 9.557], [8.452, 14.252, 13.626], [10.999, 5.12, 12.517], [14.107, 11.507, 14.412], [8.143, 1.185, 2.177], [9.231, 11.076, 8.316]]}}, "run_times": ["melt and quench on a learned NEP in LAMMPS, and an anneal on PET-MAD-S 1.6, 6 runs (100 atoms): 923 to 1,326 s each on 4 vCPUs (AMD EPYC).", "r²SCAN+rVV10 relaxation in VASP, 6 runs (100 atoms): 472 to 1,342 s each on 16 vCPUs (AMD EPYC, Intel Xeon).", "r²SCAN response to a field in VASP, 4 runs (100 atoms): 1,798 to 3,362 s each on 16 vCPUs (AMD EPYC).", "r²SCAN+rVV10 force constants in VASP, 4 runs (100 atoms): 703 to 789 s each on 16 vCPUs (AMD EPYC, Intel Xeon).", "r²SCAN+rVV10 elastic constants in VASP, 6 runs (100 atoms): 1,099 to 2,367 s each on 16 vCPUs (AMD EPYC, Intel Xeon).", "HSE06 levels in VASP, 4 runs (100 atoms): 180 to 263 s each on 16 vCPUs (AMD EPYC).", "r²SCAN optical spectrum in VASP, 4 runs (100 atoms): 583 to 1,113 s each on 16 vCPUs (AMD EPYC, Intel Xeon)."]}